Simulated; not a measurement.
{"formula": "VRh2Pt", "space_group": "P4/mmm", "property": "altermagnetism and spin splitting", "method": {"name": "r²SCAN", "program": "dft", "known_error": "Its classing of a given order agreed with a second analysis for all 137 antiferromagnets in our tests, so it is as sure as the calculated order and structure."}, "notes": ["The values leave out spin–orbit coupling.", "The remaining notes are on the crystal's structure and ground state.", "r²SCAN can give a metal moments that are too large, or that the real one lacks, and can choose the wrong order."], "structure": {"cell": {"a": 3.834, "c": 3.771}, "sites": [["V", "1a", 0, 0, 0], ["Rh", "2e", 0, 0.5, 0.5], ["Pt", "1c", 0.5, 0.5, 0]], "relaxed_in": "r²SCAN", "starting_structure": "a calculated one from the Alexandria database"}, "values": {"is_altermagnet": false, "largest_spin_moment_within_a_sphere_μB": 0.89}, "ground_state": {"method": "r²SCAN", "program": "dft", "energy_above_hull_meV_per_atom": 0, "magnetic_order": "antiferromagnetic"}, "notes_on_the_results": {"notes": ["In the calculated order, spins are opposed in all of the V–V pairs at 3.77 Å and in all at 3.83 Å. The real crystal's pattern can be another.", "It isn't an altermagnet, since a translation takes one spin's atoms to the other's, which makes the two spins' bands the same at every k-point. None of the orders that were searched is one."]}}